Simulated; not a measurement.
{"material": "ZrO2 with Ge on 6.25% of the cation sites, as a (001) film at +3% biaxial strain", "wanted": "its permittivity, stiffness and piezoelectric constants", "series": ["Fluorite oxides with 2 Ge on cation sites, in a cell of 32 formula units, as a (001) film at +3% strain: the host changes", "ZrO2 with 2 X on cation sites, in a cell of 32 formula units, as a (001) film at +3% strain: the element X changes", "ZrO2 with 2 Ge on cation sites, in a cell of 32 formula units, as a (001) film: the strain changes"], "method": "Plane-wave PAW DFT in our DFT code, at 0 K, in a neutral periodic cell of 32 formula units, Zr30Ge2O64, with a smooth cutoff centred at 570 eV (510 in HSE06). Structures were searched with the learned potential PET-MAD, and relaxed on the forces of r²SCAN+rVV10. The cations are in one fixed quasi-random arrangement. The search for the tetragonal phase leans against forms in which Hf and Zr lose their eighth bond, so such a form can lie lower. The film is a bulk cell with no surfaces, whose plane is held at this strain from the same composition's stress-free polar phase (positive is tensile). It can stretch and shear out of that plane. The other phases are clamped to that plane, each in the lowest of the orientations that fit it best. One that wasn't found may last in an orientation that fits less well. Values in r²SCAN, PBEsol and LDA are each relaxed again in that functional, on its own lattice. Gaps are between the last filled and the first empty level on four k-points that include Γ, after a search for lower electronic states, and HSE06's are on the r²SCAN+rVV10 structures. Optical permittivities and Born charges are by perturbation theory, on k-points that our DFT code refines. The ions' harmonic response, the stiffness and the Berry phases are by finite differences on the k-point (¼, ¼, ¼).", "definitions": "Permittivities are relative and at fixed strain, stiffnesses are at fixed field, and piezoelectric constants are the proper ones. All are those of one domain, with no part from moving walls, hopping defects or a change of phase. Axes 1, 2 and 3 are x, y and z, which lie along or near each cell's a, b and c. In the polar phase a is the long axis, and c points along the polarisation as counted from the fluorite structure. The tetragonal phase has a cell like the fluorite's, and its fourfold axis is that of its largest shift, which is usually a. d33f is along the normal of the film, with the plane across it clamped. A mean is a third of the trace. Stiffnesses are the slopes of the stress in the strained state, and C13 is that of σ3. The effective polar frequency is that at which one vibration with all the Born charges' strength would give the ions' part of the permittivity. The shifts are means along axis 3, for a field or a strain along it, and linearity is tested only there. Coordinations are Hoppe's effective ones.", "known_errors": ["Mean errors of r²SCAN+rVV10 against measurements at room temperature, with marks that were set beforehand: monoclinic and polar fluorites' static permittivity, 17% on 4 values (mark 25%); bulk yttria-stabilised zirconia's static permittivity, 21% on 4 values (mark 20%) and 44% on 1 change with doping, which misses; doped tetragonal and cubic films' static permittivity, 41% on 6 values (mark 25%), which misses; yttria-stabilised zirconia's optical permittivity, 9% on 1 value (mark 10%).", "For HfO2 and its alloys alone, the sizes were off by these amounts: static permittivity −31 to +145% (8 values).", "For ZrO2 and its alloys alone, the sizes were off by these amounts: static permittivity −11 to +27% (6 values); optical permittivity +9% (1 value).", "Laboratories differ by up to about half on these permittivities. Stiffnesses, piezoelectric constants, strained films and uncompensated vacancies weren't checked against measurements.", "Against denser k-meshes, in one or two doped cells, the semilocal permittivities, stiffnesses and e33 moved by 0.2% at most, and the shears' e by under 2%, but the one k-point splits tetragonal HfO2's two equal principal values by up to 6%.", "In 16 polar cells VASP, along our DFT code's patterns of shifts, differed on average by 2.9% in the ions' part of ε33, 3.7% in e33 and 0.6% in C33.", "In 3 doped hafnias, the standard deviation between two or three quasi-random arrangements was 0 to 2% in the monoclinic phase's mean static permittivity, 1 to 5% in the polar one's, 18 to 39% in the tetragonal one's and 7 to 43% in e33.", "In 5 doped zirconias, the standard deviation between two or three quasi-random arrangements was 0 to 1% in the monoclinic phase's mean static permittivity, 1 to 10% in the polar one's, 2 to 7% in the tetragonal one's and 3 to 32% in e33."], "doubts": ["Some of these results are doubtful; see the notes after them."], "phases": {"polar orthorhombic (Pca2₁)": {"not_found": "It relaxed to a structure nearer to the monoclinic phase. It ended 0.16 Å rms from the pure monoclinic phase, with 0 atoms over 0.7 Å from its sites, and 23% of the way to the Pbcn phase."}, "tetragonal (P4₂/nmc)": {"orientation": "It has its fourfold axis in the film's plane.", "mean_static_permittivity": {"r²SCAN+rVV10": 18.8, "r²SCAN": 19.0}, "static_permittivity_normal_to_the_film": {"r²SCAN+rVV10": 20.5, "r²SCAN": 20.8}, "static_permittivity's_principal_values": {"r²SCAN+rVV10": [14.6, 20.6, 21.2], "r²SCAN": [14.7, 20.7, 21.6]}, "mean_optical_permittivity": {"r²SCAN+rVV10": 4.78, "r²SCAN": 4.75}, "gap_eV": {"r²SCAN+rVV10": 4.48, "r²SCAN": 4.48, "HSE06": 5.61}, "lattice_constants_A": {"r²SCAN+rVV10": [5.455, 5.193, 5.07], "r²SCAN": [5.478, 5.205, 5.087]}, "share_of_Hf_and_Zr_with_eight_bonds_of_those_that_vacancies_allow": {"r²SCAN+rVV10": 0.0, "r²SCAN": 0.0}, "no_value": {"PBEsol": "It distorted past our own limits for counting it as that phase. It ended 0.42 Å rms from the pure tetragonal phase, with 7 atoms over 0.7 Å from its sites, and 26% of the way to the antipolar phase.", "LDA": "It distorted past our own limits for counting it as that phase. It ended 0.42 Å rms from the pure tetragonal phase, with 7 atoms over 0.7 Å from its sites, and 27% of the way to the antipolar phase."}, "what_explains_them_in_r²SCAN+rVV10": {"angles_deg": [90.7, 81.5, 90.0], "volume_per_cation_site_A3": 35.51, "density_g_per_cm3": 5.708, "by_element": {"Ge": {"coordination": 4.9, "bond_A": 1.873, "bader_charge_e": 2.5, "mean_born_charge_e": 4.17, "shift_against_O_pm_per_MV_per_cm": 0.42}, "Zr": {"coordination": 6.2, "bond_A": 2.131, "bader_charge_e": 2.68, "mean_born_charge_e": 5.19, "shift_against_O_pm_per_MV_per_cm": 0.65}, "O": {"coordination": 3.0, "bond_A": 2.108, "bader_charge_e": -1.33, "mean_born_charge_e": -2.56}}, "mean_stress_in_the_plane_GPa": 4.2, "anions'_mean_tetragonal_shift_along_a_b_c_A": [0.44, 0.01, 0.03], "effective_polar_frequency_per_cm": 346, "ions'_part_of_the_permittivity_33": {"linear": 15.6, "between fields of ±1 MV/cm": 15.6}}}, "monoclinic (P2₁/c)": {"orientation": "It has its long axis (when stress-free) in the film's plane and its twofold axis in the film's plane.", "mean_static_permittivity": {"r²SCAN+rVV10": 19.8, "r²SCAN": 20.0, "PBEsol": 20.8, "LDA": 20.0}, "static_permittivity_normal_to_the_film": {"r²SCAN+rVV10": 21.7, "r²SCAN": 21.8, "PBEsol": 22.6, "LDA": 21.8}, "static_permittivity's_principal_values": {"r²SCAN+rVV10": [16.9, 20.8, 21.8], "r²SCAN": [16.9, 20.9, 22.0], "PBEsol": [18.1, 21.6, 22.7], "LDA": [17.4, 20.7, 21.8]}, "mean_optical_permittivity": {"r²SCAN+rVV10": 4.82, "r²SCAN": 4.79, "PBEsol": 5.25, "LDA": 5.24}, "gap_eV": {"r²SCAN+rVV10": 4.07, "r²SCAN": 4.11, "PBEsol": 3.44, "LDA": 3.39, "HSE06": 5.18}, "lattice_constants_A": {"r²SCAN+rVV10": [5.455, 5.193, 5.082], "r²SCAN": [5.478, 5.205, 5.097], "PBEsol": [5.437, 5.184, 5.077], "LDA": [5.385, 5.148, 5.033]}, "what_explains_them_in_r²SCAN+rVV10": {"angles_deg": [90.0, 98.9, 90.0], "volume_per_cation_site_A3": 35.56, "density_g_per_cm3": 5.7, "by_element": {"Ge": {"coordination": 5.0, "bond_A": 1.894, "bader_charge_e": 2.5, "mean_born_charge_e": 4.37, "shift_against_O_pm_per_MV_per_cm": 0.58}, "Zr": {"coordination": 6.4, "bond_A": 2.137, "bader_charge_e": 2.68, "mean_born_charge_e": 5.26, "shift_against_O_pm_per_MV_per_cm": 0.69}, "O": {"coordination": 3.2, "bond_A": 2.12, "bader_charge_e": -1.34, "mean_born_charge_e": -2.6}}, "mean_stress_in_the_plane_GPa": 4.8, "effective_polar_frequency_per_cm": 340, "ions'_part_of_the_permittivity_33": {"linear": 16.8, "between fields of ±1 MV/cm": 16.8}}}}, "changes": {"from": "ZrO2 with Ge on 6.25% of the cation sites, as a (001) film at 0% biaxial strain", "the tetragonal phase's static permittivity normal to the film, with its fourfold axis in the film's plane": {"r²SCAN+rVV10": -28.2, "r²SCAN": -23.9, "methods_agree_on_the_sign": "yes", "note": "In at least one method the other case's tetragonal cell is far from its pure phase."}}, "r²SCAN+rVV10_structure_of_the_tetragonal_phase": {"cell_A": [[10.909, 0.0, 0.0], [0.0, 10.387, 0.0], [1.492, -0.118, 10.028]], "fractional_positions": {"Ge": "0.0299 0.9693 0.9930; 0.2036 0.5240 0.2473", "Zr": "0.0060 0.9777 0.4987; 0.0264 0.2140 0.2614; 0.0268 0.2268 0.7752; 0.9943 0.4748 0.0031; 0.9932 0.4761 0.5026; 0.9662 0.7270 0.2293; 0.9743 0.7330 0.7340; 0.2820 0.0209 0.2750; 0.2804 0.0199 0.7734; 0.2514 0.2789 0.0080; 0.2530 0.2711 0.4974; 0.2171 0.5183 0.7281; 0.2504 0.7618 0.0048; 0.2450 0.7673 0.4995; 0.5023 0.9816 0.9973; 0.5045 0.9768 0.4998; 0.5341 0.2284 0.2735; 0.5275 0.2326 0.7725; 0.4937 0.4884 0.0038; 0.4960 0.4772 0.5013; 0.4710 0.7293 0.2255; 0.4688 0.7286 0.7246; 0.7772 0.0121 0.2651; 0.7798 0.0271 0.7726; 0.7495 0.2750 0.9949; 0.7553 0.2668 0.4950; 0.7190 0.5202 0.2294; 0.7210 0.5250 0.7294; 0.7454 0.7739 0.0077; 0.7487 0.7707 0.5072", "O": "0.2023 0.1476 0.1605; 0.1210 0.1317 0.4071; 0.2004 0.1496 0.6633; 0.1100 0.1126 0.9106; 0.0777 0.3486 0.1181; 0.1630 0.3915 0.3669; 0.0907 0.3665 0.6232; 0.1571 0.3738 0.8707; 0.1398 0.6086 0.1079; 0.0505 0.5982 0.3429; 0.1277 0.6199 0.5944; 0.0533 0.6062 0.8479; 0.0804 0.8530 0.1089; 0.1624 0.8870 0.3763; 0.0916 0.8624 0.6219; 0.1681 0.8838 0.8794; 0.4490 0.1063 0.1606; 0.3711 0.1159 0.4145; 0.4515 0.0998 0.6623; 0.3647 0.1228 0.9113; 0.3137 0.4229 0.1297; 0.4127 0.3562 0.3806; 0.3376 0.3867 0.6242; 0.4106 0.3619 0.8911; 0.3990 0.6529 0.0700; 0.2940 0.6406 0.3248; 0.3773 0.6294 0.5851; 0.3019 0.6430 0.8381; 0.3374 0.8873 0.1253; 0.4058 0.8641 0.3740; 0.3423 0.8783 0.6255; 0.4109 0.8686 0.8711; 0.7029 0.1461 0.1564; 0.6214 0.1273 0.4089; 0.6993 0.1479 0.6573; 0.6152 0.1354 0.9087; 0.5842 0.3699 0.1280; 0.6595 0.3785 0.3727; 0.5898 0.3679 0.6265; 0.6566 0.3871 0.8726; 0.6336 0.6213 0.0918; 0.5470 0.5988 0.3386; 0.6299 0.6189 0.5897; 0.5519 0.6043 0.8375; 0.5842 0.8665 0.1246; 0.6620 0.8856 0.3841; 0.5895 0.8616 0.6264; 0.6683 0.8960 0.8847; 0.9566 0.0720 0.1396; 0.8728 0.1132 0.3948; 0.9496 0.1074 0.6515; 0.8643 0.1381 0.8958; 0.8336 0.3850 0.1227; 0.9176 0.3505 0.3781; 0.8335 0.3905 0.6181; 0.9104 0.3716 0.8732; 0.8819 0.6227 0.0935; 0.8009 0.6404 0.3476; 0.8824 0.6314 0.5963; 0.8034 0.6580 0.8411; 0.8277 0.8541 0.1525; 0.9095 0.8612 0.3824; 0.8468 0.8799 0.6367; 0.9222 0.8847 0.8959"}}, "notes_on_the_results": {"doubts": ["In every method the tetragonal cell has distorted with the cell's own period, and only 0% of the Hf and Zr that could have eight bonds keep them. That can halve its permittivity."]}, "run_times": ["one phase's search with PET-MAD, and its r²SCAN+rVV10 relaxations in our DFT code, 3 runs (96 atoms): 198 to 278 s each on 4 vCPUs (AMD EPYC).", "one phase's search with PET-MAD, and its r²SCAN+rVV10 relaxations in our DFT code, 3 runs (96 atoms): 180 to 266 s each on 8 vCPUs (AMD EPYC).", "one phase's r²SCAN+rVV10 relaxations in our DFT code as a clamped film, with starts and steps from PET-MAD, 3 runs (96 atoms): 233 to 377 s each on 8 vCPUs (AMD EPYC).", "r²SCAN+rVV10 relaxations and responses to fields and strains, for 2 phases, in our DFT code (96 atoms): 2,169 s on 16 vCPUs (AMD EPYC).", "the phases relaxed again in r²SCAN, in our DFT code, with steps from PET-MAD (96 atoms): 192 s on 8 vCPUs (AMD EPYC).", "r²SCAN relaxations and responses to fields and strains, for 2 phases, in our DFT code (96 atoms): 912 s on 16 vCPUs (AMD EPYC).", "the phases relaxed again in PBEsol, in our DFT code, with steps from PET-MAD (96 atoms): 159 s on 8 vCPUs (AMD EPYC).", "PBEsol relaxations and responses to fields and strains, for 1 phase, in our DFT code (96 atoms): 277 s on 16 vCPUs (AMD EPYC).", "the phases relaxed again in LDA, in our DFT code, with steps from PET-MAD (96 atoms): 149 s on 8 vCPUs (AMD EPYC).", "LDA relaxations and responses to fields and strains, for 1 phase, in our DFT code (96 atoms): 268 s on 16 vCPUs (AMD EPYC).", "HSE06 single points in our DFT code, with a search for lower electronic states (96 atoms): 17 s on one H200."]}